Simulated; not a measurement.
{"formula": "RbF", "space_group": "Fm-3m", "property": "the electronic and static permittivities, Born charges and optical vibrations at Γ", "method": {"name": "the dielectric response, starting from the crystal as relaxed in r²SCAN+D3", "program": "our DFT code", "run_in": "r²SCAN+D3", "as_run": ["Our DFT code calculated the response to a field and the vibrations at Γ by perturbation theory in r²SCAN+D3, for the relaxed crystal."], "by_quantity": ["birefringence: r²SCAN+D3, of the electrons alone, at long wavelengths; in size", "refractive index: r²SCAN+D3, of the electrons alone, at long wavelengths"], "in_general": "Perturbation theory gives the electronic permittivity and, except in most magnets, the Born charges. Where it can't take the ground state's functional, another stands in. Harmonic vibrations give the ions' part. Against measurements, r²SCAN's electronic permittivity was typically 5% off (HSE06's 2%), at worst 31% high or 66% low, and the top frequency 3%. Across 120 crystals, r²SCAN's static permittivity was typically 4% off below 20, and 21% above. Our DFT code gives the electrons' response and force constants. A repeat uses VASP. Our own scripts take slopes where runs give only forces or Berry phases, impose symmetry and sum rules, find the modes, and apply Gonze and Lee's formulas."}, "notes": ["Our DFT code calculated the response to a field and the vibrations at Γ by perturbation theory in r²SCAN+D3, for the relaxed crystal."], "structure": {"cell": {"a": 5.603}, "sites": [["Rb", "4a", 0, 0, 0], ["F", "4b", 0.5, 0.5, 0.5]], "relaxed_in": "r²SCAN+D3", "starting_structure": "a measured one from the Crystallography Open Database"}, "values": {"electronic_permittivity": 2.05, "static_permittivity": 5.9, "refractive_index": 1.433, "birefringence": 0, "lowest_optical_vibration_at_Γ_in_cm⁻¹": 165, "highest_vibration_at_Γ_without_the_longitudinal_shift_in_cm⁻¹": 165, "highest_vibration_at_Γ_with_the_longitudinal_shift_in_cm⁻¹": 278}, "notes_on_the_results": {"notes": ["Electronic permittivity ε∞, with the ions held: 2.05. Well below the gap and above the vibrations, the mean gives a refractive index of 1.433.", "Born charges in e, as means over directions: Rb +1.20, F −1.20.", "Static permittivity, with the ions free and the cell held: 5.87. The ions' part comes from the vibration at 165 cm⁻¹, whose kinetic energy is 82% F and 18% Rb.", "Optical vibrations at Γ, without the longitudinal shift, in cm⁻¹: 165* (×3). Those marked * are infrared-active. With the field that a long polar wave brings, the highest frequency in any direction is 278 cm⁻¹."]}, "run_times": {"this_calculation": ["Our DFT code, r²SCAN+D3 DFPT Γ-point phonons, permittivity and Born charges with their ground state (2 atoms, 6×6×6 k-mesh): 4 s on 4 vCPUs (Intel Xeon)."]}}